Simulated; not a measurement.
{"formula": "Mg2Ti4O9", "space_group": "P-3c1", "property": "electric field gradients and quadrupole couplings", "method": {"name": "r²SCAN+U (U = 1.4 eV on Ti)", "program": "dft", "known_error": "In our tests on 74 crystals, none a known magnet or with a U, 83 quadrupole couplings lay typically 10% from the measured ones, but small ones can be far off, and in four salts with nearly degenerate d orbitals Fe's Mössbauer splittings were mostly 1.6 to 3 times too large."}, "notes": ["The gradients are for atoms at rest. Vzz is the tensor's principal value of largest size. A coupling is the size of eQVzz/h, for the isotope's tabulated quadrupole moment Q (Stone, IAEA, INDC(NDS)-0833, 2021). A site's number counts its element's sites in the structure's order.", "The gradients are those of the magnetic state, whose order, uneven filling of the orbitals or slight distortion can give a site a gradient or an asymmetry that the structure's symmetry forbids. Where it makes a site's atoms differ, the largest is given. An NQR line leaves out the hyperfine field of that order, which would split it.", "The remaining notes are on the crystal's structure and ground state.", "r²SCAN+U can choose the wrong magnetic order, or give one to a crystal that really has none.", "A U can give moments to a compound with one d electron that really has none, as it does the metal SrVO₃, and VO₂, whose ions really pair."], "caution": "The crystal's structure or ground state is in some doubt; see the notes after the results.", "values": {"sites": {"Mg": {"Vzz_1e21_V_per_m2": 0.53, "asymmetry": 0.0, "isotope": "25Mg", "quadrupole_coupling_size_MHz": 2.57, "highest_NQR_line_MHz": 0.77}, "Ti1": {"Vzz_1e21_V_per_m2": -1.0, "asymmetry": 0.0, "Vzz_axis": "along c", "isotope": "49Ti", "quadrupole_coupling_size_MHz": 5.95, "highest_NQR_line_MHz": 1.28}, "Ti2": {"Vzz_1e21_V_per_m2": -2.89, "asymmetry": 0.0, "Vzz_axis": "along c", "isotope": "49Ti", "quadrupole_coupling_size_MHz": 17.2, "highest_NQR_line_MHz": 3.69}, "O1": {"Vzz_1e21_V_per_m2": -2.82, "asymmetry": 0.62, "isotope": "17O", "quadrupole_coupling_size_MHz": 1.75, "highest_NQR_line_MHz": 0.493}, "O2": {"Vzz_1e21_V_per_m2": -2.39, "asymmetry": 0.29, "isotope": "17O", "quadrupole_coupling_size_MHz": 1.48, "highest_NQR_line_MHz": 0.436}}}, "structure": {"cell": {"a": 5.116, "c": 13.633}, "sites": [["Mg", "4c", 0, 0, 0.1476], ["Ti", "4d", "1/3", "2/3", 0.016], ["Ti", "4d", "1/3", "2/3", 0.3143], ["O", "6f", 0.3173, 0, 0.25], ["O", "12g", 0.0198, 0.3667, 0.9184]], "relaxed_in": "r²SCAN+U (U = 1.4 eV on Ti)", "starting_structure": "a calculated one from the Alexandria database"}, "ground_state": {"method": "r²SCAN+U", "program": "dft", "energy_above_hull_meV_per_atom": 25, "magnetic_order": "ferromagnetic"}, "notes_on_the_results": {"notes": ["The remaining notes are on the crystal's structure and ground state.", "The electrons with a U may settle in several states, and this is the lowest that a search found in this cell."]}, "run_times": {"this_property": ["r²SCAN+U single point with electric field gradients (30 atoms, 144 k-points, spin-polarised): 26 s on 16 vCPUs (AMD EPYC)."]}}